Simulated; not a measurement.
{"formula": "K2VBr5", "space_group": "C2", "property": "Bader charges", "method": {"name": "r²SCAN+U+rVV10 (U = 1 eV on V), with Bader's analysis of the density", "program": "our DFT code", "known_error": "In our tests on over 100 crystals, our DFT code's and VASP's mean charges of an element differed by 0.01 e in the median, and by about 0.3 e at most, in perchlorates, where our DFT code's match a calculation with all the electrons."}, "notes": ["Sites are numbered by element in the order of the structure's list, and are given only where an element's atoms differ by 0.05 e or more.", "A Bader charge is not an oxidation state: in a salt it's usually smaller, and in an alloy it also counts how the atoms share the space.", "Our own script averages the atoms' charges, and gives any maximum of the density on a bond between two like atoms of a non-metal or metalloid to those atoms.", "The remaining notes are on the crystal's structure and ground state.", "In our tests on five chlorides and bromides, the gap in r²SCAN with a U was up to 1.5 eV too narrow.", "r²SCAN+U+rVV10 can choose the wrong magnetic order, or give one to a crystal that really has none."], "values": {"mean_charges_e": {"K": 0.87, "V": 1.59, "Br": -0.67}, "charges_of_unlike_sites_e": {"Br1": -0.63, "Br2": -0.62, "Br3": -0.73}, "mean_basin_volumes_Å3": {"K": 23.0, "V": 11.2, "Br": 40.8}}, "structure": {"cell": {"a": 13.434, "b": 6.688, "c": 7.529, "beta": 122.8}, "sites": [["K", "4c", 0.2285, 0, 0.7453], ["V", "2a", 0, -0.0088, 0], ["Br", "2a", 0, 0.3509, 0], ["Br", "4c", 0.014, 0.8065, 0.2866], ["Br", "4c", 0.2304, -0.0062, 0.1992]], "relaxed_in": "r²SCAN+U+rVV10 (U = 1 eV on V)", "starting_structure": "a calculated one from the Alexandria database"}, "ground_state": {"method": "r²SCAN+U+rVV10", "program": "our DFT code", "energy_above_hull_meV_per_atom": 64, "magnetic_order": "antiferromagnetic"}, "notes_on_the_results": {"notes": ["The basins leave out 8% of the cell, where the density is under 0.001 electrons per bohr³."]}, "run_times": {"this_property": ["Our DFT code, r²SCAN+U+rVV10 single point with Bader charges (16 atoms, 72 k-points, spin-polarised): 53 s on 16 vCPUs (Intel Xeon)."]}}